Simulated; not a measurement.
{"formula": "Ba2AlGe", "space_group": "Amm2", "property": "electric field gradients and quadrupole couplings", "method": {"name": "r²SCAN", "program": "dft", "known_error": "In our tests on 74 crystals, none a known magnet or with a U, 83 quadrupole couplings lay typically 10% from the measured ones, but small ones can be far off, and in four salts with nearly degenerate d orbitals Fe's Mössbauer splittings were mostly 1.6 to 3 times too large."}, "notes": ["The gradients are for atoms at rest. Vzz is the tensor's principal value of largest size. A coupling is the size of eQVzz/h, for the isotope's tabulated quadrupole moment Q (Stone, IAEA, INDC(NDS)-0833, 2021). A site's number counts its element's sites in the structure's order.", "The gradients are those of the magnetic state, whose order, uneven filling of the orbitals or slight distortion can give a site a gradient or an asymmetry that the structure's symmetry forbids. Where it makes a site's atoms differ, the largest is given. An NQR line leaves out the hyperfine field of that order, which would split it."], "caution": "Some of these results are doubtful; see the notes after them.", "structure": {"cell": {"a": 4.375, "b": 5.089, "c": 12.666}, "sites": [["Ba", "2a", 0, 0, 0], ["Ba", "2b", 0.5, 0, 0.28], ["Al", "2a", 0, 0, 0.6937], ["Ge", "2b", 0.5, 0, 0.577]], "relaxed_in": "r²SCAN", "starting_structure": "a guess, made by putting other elements into a known structure and scaling its cell"}, "values": {"sites": {"Ba1": {"Vzz_1e21_V_per_m2": -3.62, "asymmetry": 0.49, "isotope": "137Ba", "quadrupole_coupling_size_MHz": 20.7, "highest_NQR_line_MHz": 10.7}, "Ba2": {"Vzz_1e21_V_per_m2": 2.82, "asymmetry": 0.11, "isotope": "137Ba", "quadrupole_coupling_size_MHz": 16.1, "highest_NQR_line_MHz": 8.05}, "Al": {"Vzz_1e21_V_per_m2": 1.48, "asymmetry": 0.69, "Vzz_axis": "along b", "isotope": "27Al", "quadrupole_coupling_size_MHz": 5.25, "highest_NQR_line_MHz": 1.46}, "Ge": {"Vzz_1e21_V_per_m2": -3.11, "asymmetry": 0.68, "isotope": "73Ge", "quadrupole_coupling_size_MHz": 14.7, "highest_NQR_line_MHz": 2.36}}}, "ground_state": {"method": "r²SCAN", "program": "dft", "energy_above_hull_meV_per_atom": 45, "magnetic_order": "ferromagnetic", "kind_of_order_is_decided_in_this_method": false}, "notes_on_the_results": {"notes": ["By Löwdin's projections, Al's p orbital along the axis of Vzz holds 0.68 electrons, and the two across it 0.73 each on average. These counts move charge from anions to cations, so they compare only between sites with like neighbours, and to about 0.03 electron. In our tests an imbalance of under 0.2 electron followed the gradient poorly.", "At Ba1, Ba2 and Ge, a coarser mesh of k-points may change the gradient by up to a quarter, or by 0.04 × 10²¹ V/m² where it is small.", "The remaining notes are on the crystal's structure and ground state.", "The magnetic order is undecided, since no order with opposed spins was tried. DFT often gives a metal weak moments that the real one lacks, so this one's may not be real."]}, "run_times": {"this_property": ["r²SCAN single point with electric field gradients, 2 runs (4 atoms, spin-polarised): 1.8 min (2,816 k-points) and 2.8 min (7,290 k-points) on 16 vCPUs (Intel Xeon).", "r²SCAN single point (4 atoms, 1,536 k-points, spin-polarised): 44 s on 16 vCPUs (AMD EPYC).", "Together these used 84 vCPU-minutes."]}}